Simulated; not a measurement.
{"formula": "BiGaRuO6", "space_group": "P4_2nm", "property": "electric field gradients and quadrupole couplings", "method": {"name": "r²SCAN", "program": "dft", "known_error": "In our tests on 74 crystals, none a known magnet or with a U, 83 quadrupole couplings lay typically 10% from the measured ones, but small ones can be far off, and in four salts with nearly degenerate d orbitals Fe's Mössbauer splittings were mostly 1.6 to 3 times too large."}, "notes": ["The gradients are for atoms at rest. Vzz is the tensor's principal value of largest size. A coupling is the size of eQVzz/h, for the isotope's tabulated quadrupole moment Q (Stone, IAEA, INDC(NDS)-0833, 2021, and for Bi arXiv:2503.19488). A site's number counts its element's sites in the structure's order. The gradients are calculated with harder PAW data than usual, which can change the gradients at elements other than Bi by about a tenth.", "Spin–orbit coupling is left out, which can move the gradients at and beside Bi. In our tests it moved some heavy elements' by next to nothing, and Bi's in Bi₂Se₃ by over half.", "The gradients are those of the magnetic state, whose order, uneven filling of the orbitals or slight distortion can give a site a gradient or an asymmetry that the structure's symmetry forbids. Where it makes a site's atoms differ, the largest is given. An NQR line leaves out the hyperfine field of that order, which would split it.", "The remaining notes are on the crystal's structure and ground state.", "The magnetic orders were compared without spin–orbit coupling, which is strong on Ru, and can change which is lowest.", "r²SCAN can choose the wrong magnetic order, or give one to a crystal that really has none."], "caution": "The crystal's structure or ground state is in some doubt; see the notes after the results.", "structure": {"cell": {"a": 4.68, "c": 9.48}, "sites": [["Bi", "2a", 0, 0, 0], ["Ga", "2a", 0, 0, 0.3314], ["Ru", "2a", 0, 0, 0.6664], ["O", "4c", 0.1785, 0.1785, 0.498], ["O", "4c", 0.1974, 0.1974, 0.8185], ["O", "4c", 0.2023, 0.2023, 0.1757]], "relaxed_in": "r²SCAN", "starting_structure": "a calculated one from the Alexandria database"}, "values": {"sites": {"Bi": {"Vzz_1e21_V_per_m2": 17.2, "asymmetry": 0.09, "Vzz_axis": "at right angles to c", "isotope": "209Bi", "quadrupole_coupling_size_MHz": 175, "highest_NQR_line_MHz": 29.2}, "Ga": {"Vzz_1e21_V_per_m2": -3.16, "asymmetry": 0.11, "isotope": "69Ga", "quadrupole_coupling_size_MHz": 13.1, "highest_NQR_line_MHz": 6.55}, "Ru": {"Vzz_1e21_V_per_m2": 13.1, "asymmetry": 0.05, "isotope": "101Ru", "quadrupole_coupling_size_MHz": 145, "highest_NQR_line_MHz": 43.6}, "O1": {"Vzz_1e21_V_per_m2": -8.93, "asymmetry": 0.47, "isotope": "17O", "quadrupole_coupling_size_MHz": 5.53, "highest_NQR_line_MHz": 1.59}, "O2": {"Vzz_1e21_V_per_m2": -11.1, "asymmetry": 0.36, "isotope": "17O", "quadrupole_coupling_size_MHz": 6.89, "highest_NQR_line_MHz": 2.02}, "O3": {"Vzz_1e21_V_per_m2": -11.3, "asymmetry": 0.39, "isotope": "17O", "quadrupole_coupling_size_MHz": 6.98, "highest_NQR_line_MHz": 2.03}}}, "ground_state": {"method": "r²SCAN", "program": "dft", "energy_above_hull_meV_per_atom": 42, "magnetic_order": "antiferromagnetic"}, "notes_on_the_results": {"notes": ["Among the atoms of Bi, Vzz lies along 2 different directions.", "By Löwdin's projections, Bi's p orbital along the axis of Vzz holds 0.52 electrons, and the two across it 0.54 each on average. These counts move charge from anions to cations, so they compare only between sites with like neighbours, and to about 0.03 electron. In our tests an imbalance of under 0.2 electron followed the gradient poorly.", "The remaining notes are on the crystal's structure and ground state.", "The ground state's band edges weren't searched for again with spin–orbit coupling, so its gap with that may be too wide.", "Without a U, the gap in r²SCAN of a compound with moments on an open d shell can be several times too narrow."]}, "run_times": {"this_property": ["r²SCAN single point with electric field gradients (36 atoms, 256 k-points, spin-polarised, 800 eV cutoff): 2.2 min on 16 vCPUs (AMD EPYC).", "r²SCAN single point (36 atoms, 256 k-points, spin-polarised): 78 s on 16 vCPUs (AMD EPYC).", "Together these used 57 vCPU-minutes."]}}